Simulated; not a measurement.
{"formula": "Ho2ZnS4", "space_group": "Pnma", "property": "surface energy and band edges", "of": {"face": "(1 0 0)", "termination": "Ho, with 2 S at 0.88 Å beneath it as cut"}, "method": {"name": "r²SCAN on a slab, with HSE06 for the band edges that are marked so", "program": "our DFT code", "known_error": "In our tests on ten faces, ionisation energies were on average 0.4 eV off in HSE06 and 0.8 in r²SCAN, and up to 1.1 and 1.7 too low (MgO), and seven faces' affinities 0.3 and 0.4 eV off on average, and up to 0.9 and 1.2; the surface energy is untested."}, "notes": ["The band edges are the crystal's own, and leave out the face's states in the gap.", "The cut breaks 12.2 Ho–S (2.74 to 2.76 Å) bonds per nm², for the two new faces together.", "The band edges leave out the 4f levels of Ho, which may really lie in the gap and set the ionisation energy or the affinity.", "The slab is bare and stoichiometric. A learned potential (PET-OMat) chose its cut and starting positions, from which r²SCAN relaxed it, with its middle held. A reconstruction may have been missed.", "The remaining notes are on the crystal's structure and ground state.", "Ho is calculated as trivalent, with its 4f electrons held in the core, so their moment and levels are left out. Its PAW file is pslibrary's, regenerated with an added f projector that was set by agreement with VASP.", "The gap in r²SCAN is usually too narrow, but the 4f levels that are left out, above all Pr's and Tb's, can really lie inside a wide gap, and make the real one narrower still."], "caution": "Some of these results are doubtful; see the notes after them.", "structure": {"cell": {"a": 13.429, "b": 7.833, "c": 6.285}, "sites": [["Ho", "4a", 0, 0, 0], ["Ho", "4c", 0.2339, 0.25, 0.4948], ["Zn", "4c", 0.4082, 0.25, 0.9113], ["S", "4c", 0.0696, 0.25, 0.7427], ["S", "4c", 0.4098, 0.25, 0.2741], ["S", "8d", 0.1681, 0.5143, 0.2448]], "relaxed_in": "r²SCAN", "starting_structure": "a calculated one from the Materials Project", "slab": {"atoms": 56, "thickness_A": 26.9, "surface_cell": {"a": 6.28, "b": 7.83, "gamma": 90.0}}}, "values": {"surface_energy_J_per_m2": 0.83, "ionisation_energy_eV": 6.75, "electron_affinity_eV": 4.01, "ionisation_energy_hse06_eV": 7.13, "electron_affinity_hse06_eV": 3.8, "gap_at_face_eV": 2.4, "filled_surface_states_above_valence_top_eV": 0.34, "tensile_surface_stress_averaged_over_directions_N_per_m": -2.6, "outer_atoms_move_out_from_slab_middle_A": {"Ho": -1.55}}, "ground_state": {"method": "r²SCAN", "program": "our DFT code", "energy_above_hull_meV_per_atom": 16, "magnetic_order_without_4f_moments": "none"}, "notes_on_the_results": {"notes": ["Relaxing moves Ho atoms by up to 1.7 Å, so the values are of a face that has rearranged, and may no longer end as it was cut.", "The remaining notes are on the crystal's structure and ground state.", "Learned potentials relaxed some other structures of this formula and put them higher, and DFT didn't calculate them, so one may still be lower."]}, "run_times": {"this_property": ["The learned potential PET-OMat, first guess at the structure, which DFT may not use (28 atoms): 7 s on 4 vCPUs (AMD EPYC).", "The learned potential PET-OMat, screening and relaxations of candidate slabs, 4 runs (at most 128 atoms): from 50 s (1 face) to 6.9 min (13 faces) on 16 vCPUs (AMD EPYC), summing to 11 min.", "Our DFT code, r²SCAN relaxation in a fixed cell, 6 runs (cell with vacuum): from 28 s (28 atoms, 9 k-points, 6 steps) to 1.9 min (56 atoms, 6 k-points, 5 steps) on 16 vCPUs, summing to 7.4 min.", "Our DFT code, r²SCAN single point, 5 runs (cell with vacuum): from 33 s (56 atoms, 6 k-points) to 1.8 min (84 atoms, 8 k-points) on 16 vCPUs (Intel Xeon), summing to 5.5 min.", "Our DFT code, r²SCAN single point, 7 runs: from 38 s (28 atoms, 24 k-points) to 81 s (56 atoms, 2 k-points, cell with vacuum) on 4 vCPUs (Intel Xeon), summing to 6.1 min.", "Our DFT code, r²SCAN single point with band energies, 3 runs (cell with vacuum): from 2.3 min (56 atoms, 12 k-points, bands at 16 k-points) to 4.4 min (84 atoms, 8 k-points, bands at 14 k-points) on 16 vCPUs (Intel Xeon), summing to 9.5 min.", "Our DFT code, r²SCAN single point with band energies (28 atoms, 18 k-points, bands at 1 k-point): 27 s on 4 vCPUs (Intel Xeon).", "Our DFT code, HSE06 single point (28 atoms, 18 k-points): 71 s on 32 vCPUs (AMD EPYC).", "Our DFT code, HSE06 single point, 3 runs (cell with vacuum): from 6.1 min (28 atoms, 4 k-points) to 3.2 h (56 atoms, 2 k-points) on 16 vCPUs (Intel Xeon), summing to 3.6 h.", "Together these used 68 vCPU-hours.", "These runs were for 3 cuts of its faces together."]}}